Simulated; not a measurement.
{"material": "amorphous Hf₈₈Ti₁₂ oxide", "family": "amorphous high-κ oxides", "design": {"base": "Hf", "second": "Ti", "second_percent": 12, "third": null, "third_percent": 0, "fourth": null, "fourth_percent": 0, "nitrogen": 0}, "nominal_atomic_percent": {"Hf": 29.33, "O": 66.67, "Ti": 4.0}, "method": "One cell of this glass, which learned potentials quenched from the melt and DFT then relaxed. One cell's values scatter about the glass's. Springs kept the hot anions from pairing. So fast a quench leaves more disorder than a real glass has, and the composition may really crystallise or unmix. VASP then calculated the cells in r²SCAN+rVV10 at one k-point, without spin. A cell counts as relaxed if no force is over 0.15 eV/Å. A learned potential proposes how the ions follow a strain or a field, and directions in which it slides are pinned. That can leave one cell's modulus a fifth too high. The moduli are Voigt's averages, an upper bound. Neighbours are counted within 1.32 times the cation's usual distance to its three nearest anions, and their means are over the cations. The mean bond length averages each kind of bond's median. The formation energy is from the elements' crystals and molecules, whose runs had their own cutoff and k-meshes, with no correction. The electrons' responses are plain r²SCAN's. The spectrum is of independent electrons on a finer mesh, with the empty bands raised by HSE06's shift. Tauc's line is fitted where α is 30,000 to 200,000 per cm, and no gap is given where it ends well below the cells' lowest transitions. The index is at 633 nm, from ε∞ in a finite field, with that spectrum's dispersion.", "check_against_measurements": {"summary": "Against measurements on dense films and bulk glasses of oxides and oxynitrides, this method's mean error, and its root-mean-square error in a change, were: density 1% low and 5% (45 cases); Young's modulus 18% low and 21% (29 cases); index 1% high and 3% (34 cases); dielectric constant κ 3% low and 37% (76 cases); Tauc gap 13% low and 23% (31 cases, and 1 with no value). Over amorphous materials of all sorts, they were 1% high and 2% for 50 bond lengths, and 1% high and 13% for 53 coordination numbers. No formation energy or thermal conductivity was compared.", "properties": {"density": {"bar": "met", "least_change_taken_as_resolved": "12%"}, "Young's modulus": {"bar": "missed, with an error in a change of 21% (23% among films), against a bar of 11% and 64% for predicting no change", "least_change_taken_as_resolved": "26%"}, "refractive index": {"bar": "missed, with an error in a change of 4.1% among films, against a bar of 3.5% and 19% for predicting no change", "least_change_taken_as_resolved": "7%"}, "dielectric constant κ": {"bar": "missed, with an error in a change of 37% (45% among films), against a bar of 15% and 90% for predicting no change", "least_change_taken_as_resolved": "57%"}, "Tauc gap": {"bar": "missed, with an error in a change of 23%, against a bar of 9% and 39% for predicting no change", "least_change_taken_as_resolved": "26%"}, "mean bond length": {"bar": "missed, with an error in a change of 2.7% among films, against a bar of 2% and 22% for predicting no change", "least_change_taken_as_resolved": "4%"}, "mean coordination number": {"bar": "missed, with an error in a change of 13% (15% among films), against a bar of 10% and 69% for predicting no change", "least_change_taken_as_resolved": "17%"}}}, "atoms_in_the_cell": {"Hf": 29, "O": 66, "Ti": 4}, "density_g_per_cm3": 8.952, "youngs_modulus_gpa": 149.391, "mean_coordination": 6.333, "mean_bond_length_angstrom": 2.09, "formation_energy_ev_per_atom": -3.688, "bulk_modulus_gpa": 136.865, "shear_modulus_gpa": 56.67, "failures": [], "structure_from_the_learned_potential": {"cubic_cell_side_angstrom": 10.623, "positions_angstrom": {"Hf": [[8.153, 3.37, 5.539], [2.537, 1.643, 8.624], [4.603, 4.615, 9.013], [6.988, 8.886, 1.751], [4.403, 10.471, 0.564], [1.168, 7.488, 5.591], [10.524, 5.177, 2.907], [8.663, 0.831, 1.169], [9.122, 5.81, 8.481], [9.674, 10.521, 4.331], [6.036, 7.665, 9.066], [6.197, 1.102, 3.057], [4.849, 2.307, 6.026], [1.174, 0.688, 1.595], [0.71, 2.554, 4.5], [4.289, 5.836, 1.393], [1.192, 4.852, 10.303], [9.964, 8.007, 0.634], [7.614, 3.703, 0.365], [0.013, 9.423, 7.967], [7.698, 0.476, 7.028], [3.045, 10.467, 4.483], [7.316, 5.879, 2.685], [5.564, 8.011, 4.428], [2.122, 8.155, 2.098], [9.829, 2.069, 8.962], [8.618, 7.675, 5.727], [2.487, 7.653, 9.357], [4.659, 10.008, 7.48]], "O": [[6.164, 3.72, 9.653], [10.14, 6.644, 4.735], [8.264, 7.289, 1.459], [6.439, 0.208, 1.116], [2.052, 2.136, 2.81], [5.835, 1.09, 7.329], [7.595, 6.539, 9.479], [9.346, 7.773, 7.671], [5.725, 8.778, 0.12], [1.637, 8.23, 7.426], [6.539, 9.414, 7.985], [7.21, 4.877, 4.41], [4.901, 6.127, 4.856], [3.068, 8.878, 0.362], [4.339, 9.228, 5.581], [3.915, 4.23, 2.671], [0.217, 5.304, 7.376], [8.513, 2.451, 7.385], [4.671, 1.704, 1.697], [9.08, 0.07, 8.358], [10.468, 1.144, 0.136], [5.651, 7.185, 2.361], [5.386, 5.992, 7.755], [6.17, 4.863, 1.408], [6.614, 7.521, 6.127], [0.872, 0.687, 8.162], [4.111, 8.331, 8.427], [2.312, 6.532, 0.524], [6.176, 3.781, 6.544], [9.302, 4.066, 9.625], [3.388, 4.121, 0.136], [7.555, 7.749, 3.839], [10.382, 9.072, 5.725], [9.714, 3.797, 4.29], [0.828, 4.145, 1.432], [2.51, 5.608, 8.7], [3.322, 0.822, 6.67], [8.179, 5.52, 6.639], [3.633, 3.211, 7.857], [1.161, 0.486, 4.617], [0.35, 7.001, 2.144], [10.484, 6.381, 10.012], [6.847, 1.901, 4.939], [8.625, 9.532, 0.489], [8.054, 10.435, 2.982], [1.255, 2.979, 6.33], [2.38, 5.899, 5.905], [0.666, 8.781, 9.739], [7.495, 2.378, 2.01], [1.489, 4.473, 3.948], [3.674, 3.717, 5.27], [2.07, 8.564, 4.215], [4.482, 1.258, 4.298], [9.477, 1.52, 5.32], [2.936, 10.207, 2.4], [0.433, 9.413, 1.819], [2.56, 1.445, 0.238], [8.149, 1.895, 10.161], [8.064, 9.781, 5.575], [4.043, 0.317, 9.247], [8.812, 4.799, 1.851], [5.541, 9.673, 3.176], [1.14, 3.187, 9.044], [4.718, 6.389, 10.125], [10.16, 1.237, 2.708], [3.199, 6.672, 2.95]], "Ti": [[6.216, 5.584, 6.153], [1.771, 4.559, 7.137], [3.282, 2.85, 1.604], [3.255, 5.099, 4.3]]}}, "structure_relaxed_by_dft": {"cubic_cell_side_angstrom": 10.602, "positions_angstrom": {"Hf": [[8.149, 3.366, 5.536], [2.526, 1.633, 8.593], [4.594, 4.605, 8.981], [6.98, 8.867, 1.758], [4.391, 10.447, 0.57], [1.156, 7.475, 5.587], [10.491, 5.175, 2.902], [8.64, 0.826, 1.162], [9.115, 5.793, 8.464], [9.649, 10.507, 4.324], [6.023, 7.652, 9.054], [6.189, 1.099, 3.06], [4.838, 2.3, 6.016], [1.168, 0.687, 1.597], [0.704, 2.548, 4.48], [4.283, 5.825, 1.388], [1.213, 4.832, 10.288], [9.94, 7.983, 0.631], [7.605, 3.698, 0.368], [0.006, 9.399, 7.947], [7.67, 0.486, 7.01], [3.04, 10.449, 4.484], [7.291, 5.866, 2.676], [5.517, 7.98, 4.407], [2.118, 8.144, 2.102], [9.818, 2.054, 8.944], [8.585, 7.666, 5.705], [2.477, 7.632, 9.339], [4.647, 9.982, 7.467]], "O": [[6.146, 3.707, 9.64], [10.106, 6.639, 4.701], [8.256, 7.269, 1.475], [6.439, 0.214, 1.115], [2.049, 2.142, 2.803], [5.807, 1.09, 7.319], [7.607, 6.547, 9.485], [9.327, 7.747, 7.644], [5.706, 8.767, 0.125], [1.641, 8.219, 7.41], [6.527, 9.386, 7.96], [7.205, 4.874, 4.407], [4.89, 6.085, 4.851], [3.052, 8.865, 0.356], [4.34, 9.207, 5.568], [3.901, 4.223, 2.665], [0.231, 5.311, 7.344], [8.499, 2.455, 7.375], [4.667, 1.695, 1.695], [9.061, 0.072, 8.336], [10.447, 1.126, 0.131], [5.631, 7.165, 2.348], [5.406, 5.988, 7.754], [6.148, 4.852, 1.402], [6.588, 7.5, 6.097], [0.873, 0.67, 8.136], [4.1, 8.306, 8.408], [2.321, 6.515, 0.535], [6.155, 3.773, 6.538], [9.29, 4.056, 9.603], [3.383, 4.118, 0.13], [7.516, 7.742, 3.819], [10.365, 9.063, 5.725], [9.691, 3.788, 4.268], [0.824, 4.134, 1.44], [2.513, 5.59, 8.674], [3.302, 0.808, 6.636], [8.167, 5.493, 6.632], [3.623, 3.198, 7.828], [1.15, 0.481, 4.588], [0.368, 6.986, 2.13], [10.489, 6.36, 9.978], [6.838, 1.882, 4.959], [8.607, 9.506, 0.489], [8.032, 10.418, 2.982], [1.241, 2.96, 6.325], [2.387, 5.907, 5.891], [0.656, 8.758, 9.723], [7.47, 2.38, 2.011], [1.478, 4.479, 3.95], [3.633, 3.694, 5.266], [2.073, 8.549, 4.219], [4.476, 1.26, 4.283], [9.456, 1.535, 5.306], [2.925, 10.196, 2.39], [0.42, 9.394, 1.827], [2.557, 1.447, 0.241], [8.139, 1.897, 10.139], [8.045, 9.763, 5.563], [4.024, 0.312, 9.225], [8.786, 4.792, 1.838], [5.515, 9.652, 3.157], [1.145, 3.163, 9.039], [4.711, 6.375, 10.1], [10.133, 1.242, 2.706], [3.21, 6.672, 2.965]], "Ti": [[6.211, 5.567, 6.142], [1.783, 4.548, 7.097], [3.28, 2.838, 1.587], [3.246, 5.085, 4.287]]}}, "run_times": ["melt and quench on the learned potential PET-MAD-S 1.6 (with VASP's single points, to correct its pressure), 6 runs (99 atoms): 4,747 to 7,770 s each on 4 vCPUs (AMD EPYC).", "r²SCAN+rVV10 relaxation in VASP, 6 runs (99 atoms): 330 to 4,049 s each on 16 vCPUs (AMD EPYC, Intel Xeon).", "r²SCAN response to a field in VASP, 4 runs (99 atoms): 1,627 to 2,556 s each on 16 vCPUs (AMD EPYC).", "r²SCAN+rVV10 force constants in VASP, 4 runs (99 atoms): 710 to 2,202 s each on 16 vCPUs (AMD EPYC, Intel Xeon).", "r²SCAN+rVV10 elastic constants in VASP, 6 runs (99 atoms): 1,058 to 2,386 s each on 16 vCPUs (AMD EPYC, Intel Xeon).", "HSE06 levels in VASP, 4 runs (99 atoms): 176 to 310 s each on 16 vCPUs (AMD EPYC, Intel Xeon).", "r²SCAN optical spectrum in VASP, 4 runs (99 atoms): 603 to 1,171 s each on 16 vCPUs (AMD EPYC, Intel Xeon)."]}